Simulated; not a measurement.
{"formula": "CuPdSe", "space_group": "C2/m", "property": "optical response and colour of a metal", "method": {"name": "r²SCAN", "program": "dft", "known_error": "In our tests on 21 metals, its reflectance near 633 nm missed the measured one by 4 percentage points in the median, but by 19 to 28 in copper, TiN and AuAl₂, and in an earlier test by 38 in VN."}, "notes": ["The spectrum is that of independent particles, without local fields or spin–orbit coupling. The free electrons' damping isn't calculated, but taken as 0.1 eV. The transitions between bands are smeared by 0.1 eV, and their lifetimes, which would smooth peaks and dips, are left out.", "A reflectance is a flat surface's at normal incidence, and the colour is that of its mirror reflection in daylight. They and ε are means over polarisations. The film is free-standing and has that mean ε, and the sunlight is AM1.5G. The sphere is far smaller than the wavelength, and a value for a range is a mean over photon energy.", "r²SCAN puts the filled d bands of Cu too high, so any transitions from them begin too low, in a true metal by some tenths of an eV.", "The lowest plasmon is taken as the first energy at which ε₁ rises through zero with an ε₂ under 2, or under 5 if that zero is sharp. The strongest peak of energy loss can lie far higher. Over 8 eV ε₁ often grazes zero, so the plasmon can be many eV wide, and another zero could have counted. Its energy hasn't been tested against measurement."], "values": {"unscreened_plasma_energy_of_free_electrons_eV": 3.88, "least_unscreened_plasma_energy_over_polarisations_eV": 3.14, "polarisation_of_plasmon_and_onset": "in the direction in which the crystal conducts best", "lowest_plasmon_eV": 17.15, "interband_onset_eV": null, "reflectance_percent": {"450 nm": 44, "550 nm": 42, "633 nm": 43, "650 nm": 43}, "permittivity_at_633_nm": {"ε1": 0.99, "ε2": 12}, "interband_ε2": {"0.5 eV": 55, "0.75 eV": 27, "1 eV": 20, "1.25 eV": 18, "1.5 eV": 15, "2 eV": 11, "3 eV": 9.4, "5 eV": 6.1}, "colour_CIELAB": {"L*": 71, "a*": 0, "b*": -2, "C*": 2}, "sunlight_absorbed_by_an_opaque_piece_percent": 49, "daylight_through_a_10_nm_film_percent": 36, "width_of_hyperbolic_range_eV": 0.0, "absorption_of_a_small_sphere_in_water_um2_per_um3": {"400 to 700 nm": 18, "700 to 1350 nm": 8.5}, "mean_interband_ε2_from_800_to_2500_nm": 24}, "structure": {"cell": {"a": 7.227, "b": 5.063, "c": 5.671, "beta": 106.81}, "sites": [["Cu", "4e", 0.25, 0.25, 0], ["Pd", "4i", 0.0593, 0, 0.2717], ["Se", "4i", 0.3289, 0, 0.6869]], "relaxed_in": "r²SCAN", "starting_structure": "a calculated one from the Alexandria database"}, "ground_state": {"method": "r²SCAN", "program": "dft", "energy_above_hull_meV_per_atom": 107, "magnetic_order": "none"}, "notes_on_the_results": {"notes": ["The free electrons' plasma energy is 3.88 eV (4.4 along b, 4.0 at 38° from c and 3.1 at 21° from a). The plasmon is given for light polarised in the direction in which the crystal conducts best. That polarisation's ε₁ first rises through zero at 3.51 eV, but with an ε₂ of 8.0 that is too damped to count as a plasmon. The lowest zero that is sharp, or has little loss, is the plasmon at 17.15 eV.", "For light polarised in the direction in which the crystal conducts best, the ε₂ of the transitions between bands is already over 1 at 0.3 eV, the lowest energy that is looked at, so no onset is given. A clear window, in which it stays under 1 just above the plasmon, is looked for only where the plasmon lies under 5 eV.", "At 633 nm, by axis, ε is −1.3 + 16i along b, −0.81 + 11i at 50° from c and 5.0 + 7.4i at 33° from a. Depending on the polarisation, the reflectance runs from 31 to 52%, a contrast of 21 points.", "The absorption of a small sphere of it in water has no strong, clear peak between 0.5 and 5 eV, but rises to 66 μm² per μm³ by 5 eV. The sphere's plasmon needs ε₁ near −3.5 and a small ε₂.", "From 1.29 eV to 3.51 eV, ε₁ is negative for one polarisation and positive for another, and that is the widest of several such stretches. But to count as hyperbolic it has to be larger in size than ε₂ in both, and no such range is 0.05 eV wide. Within that stretch it comes nearest at 2.84 eV, where ε is −5.1 + 10i along b and 5.1 + 10i at 3° from a."]}, "run_times": {"this_property": ["r²SCAN single point with independent-particle optics (6 atoms, 576 k-points, 95 bands, k·p interpolation between the k-points): 2.5 min on 4 vCPUs (Intel Xeon)."]}}